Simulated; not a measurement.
{"material": "YB₂ on α-Ga₂O₃(0001)", "family": "contacts to zinc oxide and gallium oxide", "design": {"semiconductor": "alpha-Ga2O3", "face": "(0001)", "contact": "YB2"}, "name": "YB₂ on α-Ga₂O₃(0001)", "semiconductor": "alpha-Ga2O3", "semiconductor_face": "(0001)", "contact": "YB2", "contact_structure": "relaxed from COD 1510853", "contact_space_group": "P6/mmm", "spin": "none, so any magnetic order is left out", "terminating_element": null, "segregated_element": null, "method": "Periodic cells of alternating semiconductor and contact, each with two interfaces and its own orientation of the contact, which takes the strain. The learned potential PET-MAD chose each cell's endings and arrangement. Our DFT code then relaxed all but the semiconductor's middle in r²SCAN (PAW, 480 eV). A barrier joins r²SCAN's Fermi level to the bulk's HSE06 band edges through the electrostatic potential in that middle, with spin–orbit coupling in the valence edge. It and the interface energy are means of the cell's two interfaces. The interface energy is against the bulk semiconductor and the strained contact, whose strain energy is the learned potential's, at the chemical potentials given, which are in the middle of any range that is left free, and against the pure element for any added atoms. That with no reservoir has each cell at the potentials that favour it least, of those that the two crystals allow. A relaxation has settled once its forces are under 0.12 eV/Å and the next step promises under 0.03 eV, or once they are under 0.35 eV/Å and two steps have gained under 0.03 eV.", "check_against_measurements": {"summary": "This method failed its comparison with measurements on such contacts. Against published electron barriers of 28 contacts on ZnO and β-Ga₂O₃, it was 0.57 eV off (root mean square), and 0.28 eV too low on average. The difference between two contacts was 0.75 eV off, which is worse than the 0.25 eV of predicting none, as it makes barriers vary with the metal far more than measured ones do. Compounds and interface energies are unchecked. That comparison came before the search was made to favour stoichiometric faces, and a rerun of most of its cases was still worse than predicting none. The calculated gaps of ZnO and β-Ga₂O₃ are only 2.50 and 4.19 eV, against a measured 3.35 (as quoted in Allen's thesis, University of Canterbury, 2008) and 4.88 (as quoted by Mock et al., Physical Review B 96, 245205, 2017), so hole barriers are probably too low. So these values are this method's, and aren't known to be a real contact's.", "properties": {}}, "notes": ["every interface is clean and at 0 K; the search lets the outer 3 to 4 Å of each crystal mix, which for a reactive metal can take up most or all of the contact, as that may be only 11 Å thick", "the search is short and can miss the lowest arrangement, and the barriers have no image lowering or band bending", "the k-mesh is shifted to leave out the zone's centre, so states at a band's very edge aren't sampled; a negative barrier means that the Fermi level lies in the band, and its size is rough", "VASP supplied the band edges' small steps from the k-mesh to the true extrema, and the spin–orbit shift", "in choosing the cells, any more or less O than a stoichiometric face has was priced at whichever end of the semiconductor's range of chemical potentials favours it least"], "caution": "Some of these results are doubtful; see the notes after them.", "electron_barrier_eV": -0.39, "hole_barrier_eV": 5.01, "hse06_band_gap_eV": 4.62, "interface_energy_J_per_m2": -3.02, "interface_energy_with_no_reservoir_J_per_m2": -0.15, "values_are": "means over the cells", "cells_without_a_result": 0, "barrier_standard_error_eV": 0.36, "barrier_standard_error_is": "from the difference between a cell's two interfaces", "chemical_potentials_against_the_elements_eV": {"Ga": -2.59, "O": -1.72, "Y": -0.96, "B": -0.48}, "cells": [{"contact_face": "(0001)", "contact_strains_percent": [-1.1, -1.1], "area_angstrom2": 64.5, "formula": "B42Ga59O98Y28", "electron_barrier_eV": -0.39, "hole_barrier_eV": 5.01, "interface_energy_J_per_m2": -3.02, "rough_electron_barriers_at_the_semiconductors_upper_and_lower_faces_from_the_field_in_its_middle_eV": [-0.03, -0.75], "k_mesh": [4, 4, 1], "largest_force_eV_per_angstrom": 0.101, "relaxation_settled": true, "thickest_mixed_layer_angstrom": 1.1, "contact_atoms": 70, "contact_atoms_over_3.6_angstrom_from_the_semiconductors": 35, "structure_from_the_learned_potential": {"lattice_angstrom": [[0.0, 8.633, 0.0], [-7.476, -4.317, 0.0], [0.493, 2.899, 37.524]], "species": ["B", "B", "B", "B", "B", "B", "B", "B", "B", "B", "B", "B", "B", "B", "Y", "Y", "Y", "Y", "Y", "Y", "O", "O", "O", "O", "O", "O", "O", "O", "Y", "Ga", "Ga", "Ga", "Ga", "Ga", "O", "O", "O", "O", "O", "O", "O", "O", "O", "Ga", "Ga", "Ga", "Ga", "Ga", "Ga", "O", "O", "O", "O", "O", "O", "O", "O", "O", "Ga", "Ga", "Ga", "Ga", "Ga", "Ga", "O", "O", "O", "O", "O", "O", "O", "O", "O", "Ga", "Ga", "Ga", "Ga", "Ga", "Ga", "O", "O", "O", "O", "O", "O", "O", "O", "O", "Ga", "Ga", "Ga", "Ga", "Ga", "Ga", "O", "O", "O", "O", "O", "O", "O", "O", "O", "Ga", "Ga", "Ga", "Ga", "Ga", "Ga", "O", "O", "O", "O", "O", "O", "O", "O", "O", "Ga", "Ga", "Ga", "Ga", "Ga", "Ga", "O", "O", "O", "O", "O", "O", "O", "O", "O", "Ga", "Ga", "Ga", "Ga", "Ga", "Ga", "O", "O", "O", "O", "O", "O", "O", "O", "O", "Ga", "Ga", "Ga", "Ga", "Ga", "Ga", "O", "O", "O", "O", "O", "O", "O", "O", "O", "Ga", "Ga", "Ga", "Ga", "Ga", "Ga", "O", "O", "O", "O", "O", "O", "O", "O", "O", "Y", "Y", "Y", "Y", "Y", "Y", "Y", "B", "B", "B", "B", "B", "B", "B", "B", "B", "B", "B", "B", "B", "B", "Y", "Y", "Y", "Y", "Y", "Y", "Y", "B", "B", "B", "B", "B", "B", "B", "B", "B", "B", "B", "B", "B", "B", "Y", "Y", "Y", "Y", "Y", "Y", "Y"], "cartesian_positions_angstrom": [[-5.473, -0.024, -15.011], [-2.286, -0.604, -15.013], [-0.486, 0.019, -15.008], [-6.56, 3.09, -14.976], [-4.388, 5.515, -14.967], [-1.549, 3.057, -14.941], [-1.208, 4.888, -14.936], [-3.659, 0.613, -14.932], [-6.927, 1.197, -14.923], [-0.149, 1.815, -14.908], [-2.636, 6.123, -14.914], [-4.714, 3.707, -14.886], [-5.82, -1.881, -14.885], [-3.287, 2.435, -14.874], [-0.921, 6.946, -13.112], [-5.189, 1.839, -13.103], [-4.024, -1.199, -13.038], [-6.182, 4.882, -13.008], [-7.245, -0.715, -12.901], [-2.812, 4.134, -12.742], [-5.383, 0.073, -11.863], [-4.244, 5.535, -11.851], [-0.962, 5.241, -11.751], [-6.695, 2.984, -11.635], [-1.393, 2.812, -11.508], [-2.349, -0.84, -11.434], [-4.092, 2.762, -11.402], [-6.629, -2.383, -11.26], [-2.605, 1.278, -10.786], [-7.342, 1.592, -10.436], [-5.093, -2.775, -10.251], [-0.151, 2.796, -9.88], [-4.88, 2.926, -9.726], [-2.462, 7.175, -9.664], [-5.878, 1.432, -9.199], [-3.424, 5.693, -9.16], [-5.745, 4.435, -9.116], [-0.979, 1.314, -9.078], [-0.701, 4.432, -9.085], [-0.703, 7.049, -9.082], [-3.321, 0.051, -8.985], [-5.77, -1.557, -8.951], [-3.19, 2.742, -8.948], [-2.447, 4.301, -8.152], [-7.458, 4.314, -8.132], [-5.013, -0.006, -8.121], [-2.491, 1.428, -7.586], [-0.015, 5.731, -7.547], [-4.997, -2.855, -7.43], [-6.683, 2.984, -6.857], [-1.76, 5.646, -6.835], [-1.511, -0.026, -6.8], [-4.01, 4.311, -6.805], [-6.501, -0.002, -6.793], [-4.243, 1.31, -6.792], [-1.708, 3.002, -6.785], [-6.743, -3.016, -6.771], [-4.206, -1.312, -6.75], [-0.01, 2.885, -5.886], [-2.481, -1.435, -5.883], [-4.984, 2.868, -5.904], [-4.973, 0.008, -5.279], [-7.483, -4.308, -5.284], [-2.498, 4.304, -5.295], [-3.234, -0.123, -4.524], [-0.768, 1.574, -4.527], [-3.473, 2.863, -4.54], [-5.735, 4.195, -4.549], [-3.252, 5.878, -4.537], [-5.96, -1.447, -4.542], [-0.754, 4.204, -4.541], [-5.754, 1.573, -4.537], [-0.965, 7.18, -4.55], [-2.492, 1.439, -3.657], [-4.984, -2.878, -3.657], [0.0, 5.755, -3.657], [0.0, 2.878, -3.064], [-2.492, -1.439, -3.064], [-4.984, 2.878, -3.064], [-6.72, 0.128, -2.24], [-1.736, 2.75, -2.24], [-6.498, -2.878, -2.24], [-1.736, 0.128, -2.24], [-4.228, -1.567, -2.24], [-1.513, 5.755, -2.24], [-4.228, 4.445, -2.24], [-6.72, 2.75, -2.24], [-4.005, 1.439, -2.24], [-4.984, 0.0, -1.417], [-7.476, -4.316, -1.417], [-2.492, 4.316, -1.417], [-2.492, 1.439, -0.823], [-4.984, 5.755, -0.823], [-7.476, 1.439, -0.823], [-0.757, 1.311, 0.0], [-5.741, -1.311, 0.0], [-0.979, 4.316, 0.0], [-3.249, 5.627, 0.0], [-0.757, 7.322, 0.0], [-3.471, 0.0, 0.0], [-5.741, 1.311, 0.0], [-3.249, 3.006, 0.0], [-5.963, 4.316, 0.0], [0.0, 2.878, 0.823], [-2.492, -1.439, 0.823], [-4.984, 2.878, 0.823], [-4.984, 0.0, 1.417], [-7.476, -4.316, 1.417], [-2.492, 4.316, 1.417], [-4.228, 1.567, 2.24], [-6.72, -0.128, 2.24], [-4.005, -1.439, 2.24], [-6.72, -2.75, 2.24], [-1.736, -0.128, 2.24], [-6.498, 2.878, 2.24], [-1.736, 5.884, 2.24], [-4.228, 4.188, 2.24], [-1.513, 2.878, 2.24], [-2.492, 1.439, 3.064], [-4.984, -2.878, 3.064], [0.0, 5.755, 3.064], [0.0, 2.878, 3.657], [-2.492, -1.439, 3.657], [-4.984, 2.878, 3.657], [-5.75, -1.571, 4.522], [-3.248, 0.123, 4.527], [-5.962, 1.45, 4.526], [-0.761, 7.069, 4.526], [-5.731, 4.44, 4.525], [-0.976, 1.45, 4.522], [-3.258, 2.744, 4.525], [-0.748, 4.438, 4.523], [-3.464, 5.759, 4.527], [-4.993, -0.003, 5.289], [-7.474, -4.306, 5.289], [-2.484, 4.31, 5.289], [-2.502, 1.428, 5.892], [-4.968, -2.88, 5.891], [-0.004, 5.77, 5.892], [-1.505, 0.011, 6.769], [-4.239, -1.31, 6.769], [-1.728, 5.617, 6.77], [-6.689, -3.014, 6.772], [-1.756, 2.985, 6.771], [-6.504, 0.029, 6.771], [-6.711, 3.01, 6.792], [-4.233, 1.317, 6.794], [-4.004, 4.308, 6.792], [0.001, 2.878, 7.451], [-2.492, -1.438, 7.486], [-4.983, 2.879, 7.572], [-4.991, 0.063, 8.141], [-7.417, 4.292, 8.142], [-2.54, 4.278, 8.142], [-0.698, 1.512, 8.995], [-0.831, 4.168, 8.996], [-5.938, -1.361, 8.998], [-3.278, -0.119, 9.028], [-3.238, 5.851, 9.029], [-0.95, 7.218, 9.03], [-3.458, 2.777, 9.08], [-5.655, 4.248, 9.078], [-5.831, 1.61, 9.08], [-2.386, 1.384, 9.843], [-0.097, 5.694, 9.844], [-4.983, -2.76, 9.844], [-7.473, -1.439, 10.239], [-2.488, 7.195, 10.282], [-4.982, 2.878, 10.432], [-6.31, -2.476, 11.35], [-7.158, 0.09, 11.35], [-1.477, 2.387, 11.351], [-2.217, 0.118, 11.42], [-1.28, 6.181, 11.421], [-3.972, -1.979, 11.422], [-3.6, 3.663, 11.6], [-6.354, 3.682, 11.601], [-4.991, 1.288, 11.603], [-5.578, -0.746, 12.664], [-0.344, 0.888, 12.666], [-1.544, 4.174, 12.667], [-3.413, 1.726, 12.908], [-4.766, 4.812, 12.909], [-6.761, 2.097, 12.91], [-2.488, 7.195, 13.103], [-7.47, -1.439, 14.675], [-4.978, 2.877, 14.77], [-3.929, -0.176, 14.773], [-2.858, 5.312, 14.775], [-0.67, 7.81, 14.775], [-6.084, -2.646, 14.8], [-1.732, 2.278, 14.799], [-7.119, 0.365, 14.8], [-4.308, -2.035, 14.822], [-2.091, 0.437, 14.822], [-1.058, 5.915, 14.823], [-3.193, 3.511, 14.834], [-6.419, 4.108, 14.834], [-5.322, 1.015, 14.836], [-0.349, 1.032, 16.746], [-1.417, 4.108, 16.746], [-3.545, 1.652, 16.744], [-5.696, -0.821, 16.745], [-2.487, 7.195, 16.75], [-4.634, 4.735, 16.746], [-6.759, 2.25, 16.744], [-6.4, 4.11, 18.698], [-7.468, -1.438, 18.692], [-2.128, 0.412, 18.696], [-4.264, -2.052, 18.694], [-1.06, 5.964, 18.69], [-3.199, 3.497, 18.698], [-5.33, 1.031, 18.692], [-0.704, 7.809, 18.683], [-1.773, 2.264, 18.692], [-3.906, -0.205, 18.677], [-6.046, -2.672, 18.691], [-2.842, 5.345, 18.685], [-4.978, 2.88, 18.68], [-7.112, 0.411, 18.693], [-0.356, 1.027, 20.64], [-1.417, 4.125, 20.64], [-3.563, 1.641, 20.641], [-5.677, -0.818, 20.639], [-2.484, 7.195, 20.654], [-4.624, 4.739, 20.648], [-6.758, 2.259, 20.651]]}, "structure_relaxed_in_r2scan": {"lattice_angstrom": [[0.0, 8.633, 0.0], [-7.476, -4.317, 0.0], [0.477, 2.879, 37.476]], "species": ["B", "B", "B", "B", "B", "B", "B", "B", "B", "B", "B", "B", "B", "B", "Y", "Y", "Y", "Y", "Y", "Y", "O", "O", "O", "O", "O", "O", "O", "O", "Y", "Ga", "Ga", "Ga", "Ga", "Ga", "O", "O", "O", "O", "O", "O", "O", "O", "O", "Ga", "Ga", "Ga", "Ga", "Ga", "Ga", "O", "O", "O", "O", "O", "O", "O", "O", "O", "Ga", "Ga", "Ga", "Ga", "Ga", "Ga", "O", "O", "O", "O", "O", "O", "O", "O", "O", "Ga", "Ga", "Ga", "Ga", "Ga", "Ga", "O", "O", "O", "O", "O", "O", "O", "O", "O", "Ga", "Ga", "Ga", "Ga", "Ga", "Ga", "O", "O", "O", "O", "O", "O", "O", "O", "O", "Ga", "Ga", "Ga", "Ga", "Ga", "Ga", "O", "O", "O", "O", "O", "O", "O", "O", "O", "Ga", "Ga", "Ga", "Ga", "Ga", "Ga", "O", "O", "O", "O", "O", "O", "O", "O", "O", "Ga", "Ga", "Ga", "Ga", "Ga", "Ga", "O", "O", "O", "O", "O", "O", "O", "O", "O", "Ga", "Ga", "Ga", "Ga", "Ga", "Ga", "O", "O", "O", "O", "O", "O", "O", "O", "O", "Ga", "Ga", "Ga", "Ga", "Ga", "Ga", "O", "O", "O", "O", "O", "O", "O", "O", "O", "Y", "Y", "Y", "Y", "Y", "Y", "Y", "B", "B", "B", "B", "B", "B", "B", "B", "B", "B", "B", "B", "B", "B", "Y", "Y", "Y", "Y", "Y", "Y", "Y", "B", "B", "B", "B", "B", "B", "B", "B", "B", "B", "B", "B", "B", "B", "Y", "Y", "Y", "Y", "Y", "Y", "Y"], "cartesian_positions_angstrom": [[-5.456, -0.003, -14.983], [-2.263, -0.567, -14.971], [-0.498, 0.052, -14.977], [-6.55, 3.106, -14.924], [-4.365, 5.529, -14.936], [-1.538, 3.075, -14.938], [-1.186, 4.91, -14.918], [-3.655, 0.638, -14.94], [-6.923, 1.21, -14.905], [-0.138, 1.831, -14.917], [-2.623, 6.123, -14.885], [-4.699, 3.727, -14.886], [-5.804, -1.868, -14.871], [-3.286, 2.468, -14.894], [-0.891, 6.945, -13.116], [-5.18, 1.851, -13.116], [-4.001, -1.184, -13.044], [-6.17, 4.897, -13.037], [-7.232, -0.722, -12.908], [-2.794, 4.152, -12.728], [-5.381, 0.083, -11.851], [-4.228, 5.553, -11.824], [-0.952, 5.248, -11.742], [-6.646, 2.988, -11.534], [-1.402, 2.827, -11.449], [-2.345, -0.851, -11.396], [-4.074, 2.773, -11.411], [-6.649, -2.406, -11.238], [-2.631, 1.275, -10.795], [-7.335, 1.587, -10.441], [-5.113, -2.756, -10.262], [-0.183, 2.794, -9.9], [-4.944, 2.94, -9.794], [-2.468, 7.168, -9.65], [-5.898, 1.437, -9.153], [-3.453, 5.718, -9.078], [-5.735, 4.457, -9.067], [-0.997, 1.33, -9.033], [-0.718, 4.42, -9.047], [-0.711, 7.038, -9.044], [-3.314, 0.051, -8.946], [-5.77, -1.549, -8.935], [-3.253, 2.741, -8.932], [-2.465, 4.281, -8.166], [-7.462, 4.316, -8.141], [-5.02, -0.0, -8.132], [-2.502, 1.425, -7.614], [-0.023, 5.726, -7.569], [-4.985, -2.858, -7.476], [-6.703, 2.986, -6.813], [-1.754, 5.627, -6.79], [-1.512, -0.018, -6.765], [-4.01, 4.319, -6.754], [-6.502, 0.006, -6.761], [-4.242, 1.299, -6.754], [-1.725, 2.992, -6.757], [-6.728, -3.022, -6.744], [-4.221, -1.318, -6.71], [-0.009, 2.879, -5.903], [-2.484, -1.44, -5.893], [-4.985, 2.867, -5.913], [-4.975, 0.004, -5.295], [-7.483, -4.312, -5.304], [-2.498, 4.306, -5.312], [-3.239, -0.129, -4.489], [-0.76, 1.569, -4.496], [-3.476, 2.87, -4.502], [-5.742, 4.187, -4.509], [-3.244, 5.878, -4.496], [-5.967, -1.44, -4.503], [-0.757, 4.194, -4.508], [-5.747, 1.569, -4.501], [-0.972, 7.186, -4.512], [-2.492, 1.439, -3.657], [-4.984, -2.878, -3.657], [0.0, 5.755, -3.657], [0.0, 2.878, -3.064], [-2.492, -1.439, -3.064], [-4.984, 2.878, -3.064], [-6.72, 0.128, -2.24], [-1.736, 2.75, -2.24], [-6.498, -2.878, -2.24], [-1.736, 0.128, -2.24], [-4.228, -1.567, -2.24], [-1.513, 5.755, -2.24], [-4.228, 4.445, -2.24], [-6.72, 2.75, -2.24], [-4.005, 1.439, -2.24], [-4.984, 0.0, -1.417], [-7.476, -4.316, -1.417], [-2.492, 4.316, -1.417], [-2.492, 1.439, -0.823], [-4.984, 5.755, -0.823], [-7.476, 1.439, -0.823], [-0.757, 1.311, 0.0], [-5.741, -1.311, 0.0], [-0.979, 4.316, 0.0], [-3.249, 5.627, 0.0], [-0.757, 7.322, 0.0], [-3.471, 0.0, 0.0], [-5.741, 1.311, 0.0], [-3.249, 3.006, 0.0], [-5.963, 4.316, 0.0], [0.0, 2.878, 0.823], [-2.492, -1.439, 0.823], [-4.984, 2.878, 0.823], [-4.984, 0.0, 1.417], [-7.476, -4.316, 1.417], [-2.492, 4.316, 1.417], [-4.228, 1.567, 2.24], [-6.72, -0.128, 2.24], [-4.005, -1.439, 2.24], [-6.72, -2.75, 2.24], [-1.736, -0.128, 2.24], [-6.498, 2.878, 2.24], [-1.736, 5.884, 2.24], [-4.228, 4.188, 2.24], [-1.513, 2.878, 2.24], [-2.492, 1.439, 3.064], [-4.984, -2.878, 3.064], [0.0, 5.755, 3.064], [0.0, 2.878, 3.657], [-2.492, -1.439, 3.657], [-4.984, 2.878, 3.657], [-5.744, -1.569, 4.487], [-3.254, 0.129, 4.492], [-5.964, 1.444, 4.495], [-0.753, 7.07, 4.492], [-5.736, 4.444, 4.495], [-0.979, 1.442, 4.487], [-3.252, 2.746, 4.495], [-0.753, 4.443, 4.487], [-3.468, 5.75, 4.492], [-4.993, -0.006, 5.31], [-7.477, -4.305, 5.31], [-2.481, 4.312, 5.31], [-2.506, 1.428, 5.904], [-4.965, -2.885, 5.904], [-0.002, 5.775, 5.904], [-1.509, 0.002, 6.724], [-4.23, -1.307, 6.724], [-1.734, 5.623, 6.724], [-6.698, -3.009, 6.734], [-1.747, 2.991, 6.734], [-6.504, 0.019, 6.732], [-6.704, 3.021, 6.76], [-4.246, 1.316, 6.76], [-3.999, 4.297, 6.761], [0.001, 2.878, 7.482], [-2.491, -1.439, 7.506], [-4.984, 2.878, 7.608], [-4.994, 0.069, 8.166], [-7.41, 4.294, 8.166], [-2.544, 4.272, 8.166], [-0.709, 1.526, 8.952], [-0.814, 4.171, 8.952], [-5.947, -1.376, 8.952], [-3.266, -0.117, 8.978], [-3.248, 5.862, 8.976], [-0.957, 7.207, 8.978], [-3.459, 2.771, 9.044], [-5.652, 4.249, 9.045], [-5.836, 1.615, 9.037], [-2.385, 1.384, 9.87], [-0.096, 5.694, 9.866], [-4.989, -2.76, 9.867], [-7.473, -1.435, 10.255], [-2.492, 7.194, 10.284], [-4.976, 2.875, 10.477], [-6.305, -2.486, 11.312], [-7.15, 0.106, 11.313], [-1.489, 2.388, 11.309], [-2.194, 0.111, 11.37], [-1.298, 6.162, 11.367], [-3.983, -1.963, 11.366], [-3.593, 3.658, 11.581], [-6.343, 3.688, 11.584], [-4.984, 1.278, 11.564], [-5.586, -0.745, 12.676], [-0.341, 0.899, 12.675], [-1.544, 4.164, 12.67], [-3.426, 1.698, 12.92], [-4.741, 4.823, 12.914], [-6.785, 2.115, 12.907], [-2.492, 7.189, 13.109], [-7.471, -1.436, 14.684], [-4.981, 2.881, 14.77], [-3.942, -0.176, 14.76], [-2.852, 5.301, 14.756], [-0.671, 7.821, 14.748], [-6.08, -2.645, 14.802], [-1.743, 2.283, 14.802], [-7.115, 0.378, 14.8], [-4.322, -2.038, 14.805], [-2.1, 0.439, 14.809], [-1.052, 5.915, 14.811], [-3.194, 3.501, 14.818], [-6.413, 4.112, 14.816], [-5.341, 1.02, 14.81], [-0.35, 1.033, 16.732], [-1.421, 4.108, 16.732], [-3.554, 1.65, 16.729], [-5.694, -0.821, 16.74], [-2.484, 7.202, 16.724], [-4.631, 4.729, 16.732], [-6.759, 2.258, 16.73], [-6.407, 4.111, 18.68], [-7.471, -1.439, 18.67], [-2.126, 0.412, 18.672], [-4.274, -2.056, 18.669], [-1.064, 5.966, 18.673], [-3.206, 3.49, 18.682], [-5.339, 1.039, 18.677], [-0.705, 7.818, 18.659], [-1.774, 2.258, 18.68], [-3.905, -0.204, 18.659], [-6.042, -2.668, 18.669], [-2.846, 5.348, 18.665], [-4.982, 2.876, 18.664], [-7.112, 0.42, 18.677], [-0.348, 1.029, 20.628], [-1.426, 4.123, 20.588], [-3.558, 1.636, 20.621], [-5.681, -0.815, 20.614], [-2.483, 7.193, 20.609], [-4.63, 4.744, 20.632], [-6.754, 2.254, 20.626]]}}], "notes_on_the_results": {"notes": ["in cell 1 one or more of the contact's atoms have at least four O neighbours, as in their oxide, which the mixed layer's thickness can miss; the barrier is that of this reacted interface", "in cell 1 the two interfaces together hold much more O than the semiconductor's formula gives, as the search could add and remove atoms; a real contact with less O to draw on could have another barrier", "at electron barriers under 0.27 eV the Fermi level is inside r²SCAN's own conduction band, whose electrons may hold the barrier up", "a negative interface energy may mean that the two crystals gain by reacting, or may come from where a free chemical potential was put in its range. The barrier is that of the arrangements found, and another search could give a different one", "the search could add or remove atoms at the chemical potentials given, as if from a reservoir, and the interface energy includes what that gained; had the two crystals been their only source, with pure elements left over, the same cells would give −0.15 J/m², or less if those elements reacted in turn"]}, "run_times": ["structure search with the learned potential PET-MAD (227 atoms): 1,055 s on 16 vCPUs (AMD EPYC).", "r²SCAN relaxation in our DFT code (227 atoms): 374 s on 16 vCPUs (Intel Xeon).", "r²SCAN single point in our DFT code (227 atoms): 2,393 s on 16 vCPUs (Intel Xeon)."]}